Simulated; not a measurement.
{"series": "on α-cristobalite SiO₂(101) with 4.9 single silanols per nm²: first TaCl₅ binds at O–H and loses Cl as HCl; and in this step a molecule swaps H for the grafted group's Cl", "what_changes": "the molecule", "about": "These values are gathered from the members' own records, and the series may have further members that aren't given here. A pair of members is compared in the methods that have both. The methods disagree on it if two put it in opposite orders, each by more than any stated margin, and it's otherwise too close to tell if one is within that margin. Signs are counted likewise. A percentage is null where the mean size is within the margin. Agreement between methods doesn't show that they're right.", "quantities": [{"quantity": "the barrier from the lowest earlier minimum on the surface to the saddle, in eV"}, {"quantity": "the largest rise on the whole way from the reactants to the products, any desorption included, in eV", "methods_and_checks": ["Plane-wave PAW DFT on slabs in the DFT code, with no zero-point terms. A learned potential proposed the structures, r²SCAN+rVV10 converged them, and any other method is a single point on those. This sort of step hasn't been checked against measurements. Where 17 of our saddles' energies from the gas were set against experiments, mostly for small molecules on silicon and metals, r²SCAN+rVV10 was off by 0.38 eV on average (70% of their mean size), and too low in 16. On the same structures the error was 0.30 eV (55%) in rev-vdW-DF2, 0.28 eV (51%) in RPBE. RPBE has no dispersion term, so can put a state that dispersion binds, as it does a large adsorbed molecule, far too high. The methods' agreement is therefore also counted without it."], "members": [{"member": "AlHMe₂ monomer", "note": "Its own record lists a doubt.", "r²SCAN+rVV10": 1.28, "HSE06-D3(BJ)": 1.32, "rev-vdW-DF2": 1.17, "RPBE": 0.53, "ωB97M-V": 1.18}, {"member": "BH₃ monomer", "note": "Its own record lists a doubt.", "r²SCAN+rVV10": 1.44, "HSE06-D3(BJ)": 1.3, "rev-vdW-DF2": 1.32, "RPBE": 0.77, "ωB97M-V": 1.27}, {"member": "GeH₄", "r²SCAN+rVV10": 1.24, "HSE06-D3(BJ)": 1.12, "rev-vdW-DF2": 1.14, "RPBE": 1.13, "ωB97M-V": 1.14}, {"member": "SiH₄", "r²SCAN+rVV10": 1.03, "HSE06-D3(BJ)": 0.97, "rev-vdW-DF2": 0.99, "RPBE": 0.74, "ωB97M-V": 1.11}, {"member": "Si₂H₆", "r²SCAN+rVV10": 1.16, "HSE06-D3(BJ)": 1.12, "rev-vdW-DF2": 1.08, "RPBE": 1.01, "ωB97M-V": 1.12}], "agreement": {"margin": 0.03, "all methods but RPBE": {"on_each_member's_sign": {"agree": 5, "disagree": 0}, "on_each_pair's_order": {"agree": 5, "disagree": 0, "too_close_to_tell": 5}}, "all methods": {"on_each_member's_sign": {"agree": 5, "disagree": 0}, "on_each_pair's_order": {"agree": 0, "disagree": 5, "too_close_to_tell": 5}}, "HSE06-D3(BJ) against r²SCAN+rVV10": {"on_each_member's_sign": {"agree": 5, "disagree": 0}, "on_each_pair's_order": {"agree": 8, "disagree": 0, "too_close_to_tell": 2}, "mean_difference": -0.064, "mean_absolute_difference_as_percent_of_the_mean_size": 6.5, "mean_absolute_difference_in_changes_between_members_as_percent_of_their_mean_size": 46.8}, "rev-vdW-DF2 against r²SCAN+rVV10": {"on_each_member's_sign": {"agree": 5, "disagree": 0}, "on_each_pair's_order": {"agree": 9, "disagree": 0, "too_close_to_tell": 1}, "mean_difference": -0.09, "mean_absolute_difference_as_percent_of_the_mean_size": 7.3, "mean_absolute_difference_in_changes_between_members_as_percent_of_their_mean_size": 20.2}, "ωB97M-V against r²SCAN+rVV10": {"on_each_member's_sign": {"agree": 5, "disagree": 0}, "on_each_pair's_order": {"agree": 7, "disagree": 0, "too_close_to_tell": 3}, "mean_difference": -0.066, "mean_absolute_difference_as_percent_of_the_mean_size": 8.0, "mean_absolute_difference_in_changes_between_members_as_percent_of_their_mean_size": 59.6}, "RPBE against r²SCAN+rVV10": {"on_each_member's_sign": {"agree": 5, "disagree": 0}, "on_each_pair's_order": {"agree": 4, "disagree": 5, "too_close_to_tell": 1}, "mean_difference": -0.394, "mean_absolute_difference_as_percent_of_the_mean_size": 32.0, "mean_absolute_difference_in_changes_between_members_as_percent_of_their_mean_size": 191.5}}}, {"quantity": "the saddle's energy from the gas, in eV"}, {"quantity": "the adsorption energy, in eV", "methods_and_checks": ["Plane-wave PAW DFT on slabs in the DFT code, with no zero-point terms. A learned potential proposed the structures, r²SCAN+rVV10 converged them, and any other method is a single point on those. This sort of step hasn't been checked against measurements. Where 17 of our saddles' energies from the gas were set against experiments, mostly for small molecules on silicon and metals, r²SCAN+rVV10 was off by 0.38 eV on average (70% of their mean size), and too low in 16. On the same structures the error was 0.30 eV (55%) in rev-vdW-DF2, 0.28 eV (51%) in RPBE. RPBE has no dispersion term, so can put a state that dispersion binds, as it does a large adsorbed molecule, far too high. The methods' agreement is therefore also counted without it."], "members": [{"member": "AlHMe₂ monomer", "note": "Its own record lists a doubt. In its adsorbed state a bond of the surface's own has already changed.", "r²SCAN+rVV10": -1.5, "HSE06-D3(BJ)": -1.61, "rev-vdW-DF2": -1.32, "RPBE": -0.75, "ωB97M-V": -1.42}, {"member": "BH₃ monomer", "note": "Its own record lists a doubt.", "r²SCAN+rVV10": -0.87, "HSE06-D3(BJ)": -0.93, "rev-vdW-DF2": -0.84, "RPBE": -0.45, "ωB97M-V": -0.78}, {"member": "GeH₄", "r²SCAN+rVV10": -0.27, "HSE06-D3(BJ)": -0.37, "rev-vdW-DF2": -0.25, "RPBE": 0.07, "ωB97M-V": -0.31}, {"member": "SiH₄", "r²SCAN+rVV10": -0.27, "HSE06-D3(BJ)": -0.36, "rev-vdW-DF2": -0.26, "RPBE": 0.05, "ωB97M-V": -0.3}, {"member": "Si₂H₆", "r²SCAN+rVV10": -0.46, "HSE06-D3(BJ)": -0.61, "rev-vdW-DF2": -0.45, "RPBE": 0.19, "ωB97M-V": -0.51}], "agreement": {"margin": 0.03, "all methods but RPBE": {"on_each_member's_sign": {"agree": 5, "disagree": 0}, "on_each_pair's_order": {"agree": 9, "disagree": 0, "too_close_to_tell": 1}}, "all methods": {"on_each_member's_sign": {"agree": 2, "disagree": 3}, "on_each_pair's_order": {"agree": 7, "disagree": 2, "too_close_to_tell": 1}}, "HSE06-D3(BJ) against r²SCAN+rVV10": {"on_each_member's_sign": {"agree": 5, "disagree": 0}, "on_each_pair's_order": {"agree": 9, "disagree": 0, "too_close_to_tell": 1}, "mean_difference": -0.102, "mean_absolute_difference_as_percent_of_the_mean_size": 15.1, "mean_absolute_difference_in_changes_between_members_as_percent_of_their_mean_size": 6.5}, "rev-vdW-DF2 against r²SCAN+rVV10": {"on_each_member's_sign": {"agree": 5, "disagree": 0}, "on_each_pair's_order": {"agree": 9, "disagree": 0, "too_close_to_tell": 1}, "mean_difference": 0.05, "mean_absolute_difference_as_percent_of_the_mean_size": 7.4, "mean_absolute_difference_in_changes_between_members_as_percent_of_their_mean_size": 11.8}, "ωB97M-V against r²SCAN+rVV10": {"on_each_member's_sign": {"agree": 5, "disagree": 0}, "on_each_pair's_order": {"agree": 9, "disagree": 0, "too_close_to_tell": 1}, "mean_difference": 0.01, "mean_absolute_difference_as_percent_of_the_mean_size": 8.6, "mean_absolute_difference_in_changes_between_members_as_percent_of_their_mean_size": 13.1}, "RPBE against r²SCAN+rVV10": {"on_each_member's_sign": {"agree": 2, "disagree": 3}, "on_each_pair's_order": {"agree": 7, "disagree": 2, "too_close_to_tell": 1}, "mean_difference": 0.496, "mean_absolute_difference_as_percent_of_the_mean_size": 73.6, "mean_absolute_difference_in_changes_between_members_as_percent_of_their_mean_size": 38.2}}}, {"quantity": "the reaction energy, in eV", "methods_and_checks": ["Plane-wave PAW DFT on slabs in the DFT code, with no zero-point terms. A learned potential proposed the structures, r²SCAN+rVV10 converged them, and any other method is a single point on those. This sort of step hasn't been checked against measurements. Where 17 of our saddles' energies from the gas were set against experiments, mostly for small molecules on silicon and metals, r²SCAN+rVV10 was off by 0.38 eV on average (70% of their mean size), and too low in 16. On the same structures the error was 0.30 eV (55%) in rev-vdW-DF2, 0.28 eV (51%) in RPBE. RPBE has no dispersion term, so can put a state that dispersion binds, as it does a large adsorbed molecule, far too high. The methods' agreement is therefore also counted without it."], "members": [{"member": "AlHMe₂ monomer", "note": "Its own record lists a doubt.", "r²SCAN+rVV10": -0.44, "HSE06-D3(BJ)": -0.52, "rev-vdW-DF2": -0.4, "RPBE": -0.72, "ωB97M-V": -0.5}, {"member": "BH₃ monomer", "note": "Its own record lists a doubt. In RPBE another of its products lies lower.", "r²SCAN+rVV10": 0.35, "HSE06-D3(BJ)": 0.24, "rev-vdW-DF2": 0.29, "RPBE": -0.04, "ωB97M-V": 0.3}, {"member": "GeH₄", "note": "In RPBE another of its products lies lower.", "r²SCAN+rVV10": 0.77, "HSE06-D3(BJ)": 0.64, "rev-vdW-DF2": 0.72, "RPBE": 0.39, "ωB97M-V": 0.67}, {"member": "SiH₄", "note": "In RPBE another of its products lies lower.", "r²SCAN+rVV10": 0.5, "HSE06-D3(BJ)": 0.4, "rev-vdW-DF2": 0.49, "RPBE": 0.17, "ωB97M-V": 0.41}, {"member": "Si₂H₆", "note": "In RPBE another of its products lies lower.", "r²SCAN+rVV10": 0.52, "HSE06-D3(BJ)": 0.41, "rev-vdW-DF2": 0.5, "RPBE": 0.19, "ωB97M-V": 0.42}], "agreement": {"margin": 0.03, "all methods but RPBE": {"on_each_member's_sign": {"agree": 5, "disagree": 0}, "on_each_pair's_order": {"agree": 9, "disagree": 0, "too_close_to_tell": 1}}, "all methods": {"on_each_member's_sign": {"agree": 4, "disagree": 1}, "on_each_pair's_order": {"agree": 9, "disagree": 0, "too_close_to_tell": 1}}, "HSE06-D3(BJ) against r²SCAN+rVV10": {"on_each_member's_sign": {"agree": 5, "disagree": 0}, "on_each_pair's_order": {"agree": 9, "disagree": 0, "too_close_to_tell": 1}, "mean_difference": -0.106, "mean_absolute_difference_as_percent_of_the_mean_size": 20.5, "mean_absolute_difference_in_changes_between_members_as_percent_of_their_mean_size": 4.2}, "rev-vdW-DF2 against r²SCAN+rVV10": {"on_each_member's_sign": {"agree": 5, "disagree": 0}, "on_each_pair's_order": {"agree": 9, "disagree": 0, "too_close_to_tell": 1}, "mean_difference": -0.02, "mean_absolute_difference_as_percent_of_the_mean_size": 7.0, "mean_absolute_difference_in_changes_between_members_as_percent_of_their_mean_size": 9.3}, "ωB97M-V against r²SCAN+rVV10": {"on_each_member's_sign": {"agree": 5, "disagree": 0}, "on_each_pair's_order": {"agree": 9, "disagree": 0, "too_close_to_tell": 1}, "mean_difference": -0.08, "mean_absolute_difference_as_percent_of_the_mean_size": 15.5, "mean_absolute_difference_in_changes_between_members_as_percent_of_their_mean_size": 5.4}, "RPBE against r²SCAN+rVV10": {"on_each_member's_sign": {"agree": 4, "disagree": 1}, "on_each_pair's_order": {"agree": 9, "disagree": 0, "too_close_to_tell": 1}, "mean_difference": -0.342, "mean_absolute_difference_as_percent_of_the_mean_size": 66.3, "mean_absolute_difference_in_changes_between_members_as_percent_of_their_mean_size": 10.4}}}]}